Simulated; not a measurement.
{"formula": "Sc3SnS6", "space_group": "R-3", "property": "band gap", "method": {"name": "HSE06, without phonons or spin–orbit coupling, but for the values that name the coupling", "program": "dft", "known_error": "In our tests on 27 semiconductors to which it gave under 1 eV, HSE06 missed the measured gap by 0.2 eV on average."}, "notes": ["The change that spin–orbit coupling makes to the gap is from HSE06 made self-consistent with it."], "structure": {"cell": {"a": 10.89, "c": 13.072}, "sites": [["Sc", "18f", 0.0519, 0.269, 0.2084], ["Sn", "3a", 0, 0, 0], ["Sn", "3b", 0, 0, 0.5], ["S", "18f", 0.0163, 0.2283, 0.3982], ["S", "18f", 0.0321, 0.1905, 0.8737]], "relaxed_in": "r²SCAN", "starting_structure": "a calculated one from the Alexandria database"}, "values": {"band_gap_eV": 0.77, "gap_type": "direct", "valence_top_at": "Γ", "conduction_bottom_at": "Γ", "least_direct_gap_eV": 0.77, "band_gap_with_spin_orbit_eV": 0.77, "least_direct_gap_with_spin_orbit_eV": 0.77}, "ground_state": {"method": "r²SCAN", "program": "dft", "energy_above_hull_meV_per_atom": 108, "band_gap_eV": 0.4, "band_gap_with_spin_orbit_eV": 0.4, "magnetic_order": "none"}, "run_times": {"this_property": ["HSE06 single point, 2 runs (20 atoms): 16 s (3×3×3 k-mesh) and 19 s (32 k-points) on 16 vCPUs (AMD EPYC).", "HSE06+SOC single point (20 atoms, 3×3×3 k-mesh): 88 s on 32 vCPUs (AMD EPYC).", "Together these used 56 vCPU-minutes."]}}